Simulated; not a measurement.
{"formula": "V2CP", "space_group": "P6_3/mmc", "property": "vacancy", "of": {"defect": "C vacancy", "charge": 0}, "method": {"name": "r²SCAN supercell, relaxed in a fixed cell", "program": "dft", "known_error": "In 25 pure metals the vacancy's energy was 0.3 eV from the measured one on average and up to 1.1 eV off; no alloy or metallic compound was checked, and of magnetic compounds only two oxides, whose O vacancies were 0.3 and 0.9 eV too high."}, "notes": ["It is in a supercell of 96 atoms that repeats every 10.6 Å.", "In the compound the chemical potential of C is at most its element's, and wherever it is lower, the vacancy costs less by as much."], "values": {"formation_energy_with_its_atom_put_in_its_element_eV": 1.3, "the_same_with_no_atom_moved_eV": 1.58, "element_as": "graphite (space group P6_3/mmc)", "change_of_net_moment_muB": 0.0}, "structure": {"cell": {"a": 3.067, "c": 10.817}, "sites": [["V", "4f", "1/3", "2/3", 0.5984], ["C", "2a", 0, 0, 0], ["P", "2c", "1/3", "2/3", 0.25]], "relaxed_in": "r²SCAN", "starting_structure": "a calculated one from the Materials Project"}, "ground_state": {"method": "r²SCAN", "program": "dft", "energy_above_hull_meV_per_atom": 0, "magnetic_order": "none"}, "notes_on_the_results": {"notes": ["Relaxing moves the nearest atoms: 6 V by 0.07 Å outwards.", "A learned potential (PET-OMat) gave DFT its first guess, and found no other low minimum by pushing the atoms around this vacancy."]}, "run_times": {"this_property": ["The learned potential PET-OMat, relaxations of a supercell with a vacancy (95 atoms, 1 defect position): 46 s on 16 vCPUs (AMD EPYC).", "r²SCAN relaxation in a fixed cell, 2 runs (3×3×3 k-mesh): 51 s (96 atoms, 5 steps) and 59 s (95 atoms, 4 steps) on 16 vCPUs.", "r²SCAN single point, 4 runs (95 atoms): from 25 s (3×3×3 k-mesh) to 2.0 min (6×6×6 k-mesh) on 16 vCPUs (AMD EPYC), summing to 4.0 min.", "r²SCAN single point, 2 runs (8 atoms): 6 s (324 k-points) and 16 s (2,592 k-points) on 4 vCPUs (AMD EPYC).", "Together these used 1.8 vCPU-hours.", "Its runs, timed or not, include those on the perfect crystal, but not any shared ones behind its element's energy."]}}